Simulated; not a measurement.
{"material": "amorphous SiO₂/largely crystalline HfO₂ with an oxide layer of 50% Rb and 50% Sr, at 10.9×10¹⁴ cations/cm²", "family": "thinner and thicker dipole layers between amorphous silica and largely crystalline hafnia", "design": {"dopant": "Rb", "codopant": "Sr", "share": 50, "cations": 12}, "added_cations_1e14_per_cm2": {"Rb": 5.44, "Sr": 5.44}, "method": "Learned potentials made this structure. NEP89 quenched the two films, and PET-MAD relaxed them, and then, with every mass set to 25 u, melted the middle of the stack at 5000 K, held it at 3200 K for 4.5 ps, cooled it to 1400 K in 9 ps and then to 100 K, and relaxed it. r²SCAN at 500 eV (PAW, Γ point, dipole correction) then relaxed it for up to 12 steps, towards 0.12 eV/Å. Atoms tagged 0 stayed where the potentials put them, and those tagged 2 moved as one body. The undoped stacks' and crystalline oxides' values were calculated beforehand in the DFT code, with the same PAW files. A threshold shift is the vacuum step of a blank, which is the same stack with a layer of HfO₂, less this stack's. The blank's layer has as many cations as this one. What HSE06 adds to the blank is taken from a blank with eight. No cell was tested for whether bonds still join the silica to the hafnia.", "check_against_measurements": "At this dose the method failed its check. With La, Al and Y, mean shifts from the blank were 0.37 V off, where predicting no shift gives 0.29, though the three came out in the measured order. From the stack with no layer, which wasn't the check's zero, they were 0.20 V off. The measured values were interpolated or scaled from other doses, and the other elements and quantities are unchecked at this one. No measured shift was compared for Rb. Measured with Sr alone, in other stacks: the most negative of five caps of unknown dose (Kirsch et al., Applied Physics Letters, 2008), whose shifts were 0.25 to 0.6 V in size (Sivasubramani et al., VLSI Symposium 2007).", "limits": "There is no silicon channel, gate metal or fixed charge, and the layer was put at the interface by hand. The potentials have no explicit long-range electrostatics. PET-MAD's energies favour large dipoles more than r²SCAN's do, so it probably exaggerates differences between layers. The slab's free faces can set its gap. The melt's height is fixed by an assumed volume for each oxide, which the added thickness mostly repeats.", "note": "This is one small glass. Its step scatters from glass to glass by 0.6 to 1.2 V, depending on the layer, so only the mean of many is a prediction. A state's shares are as the DFT code divides it among the atoms, and another division would give other shares.", "zero_of_the_shifts": "The blank only adds HfO₂ to HfO₂, which should shift nothing, yet its vacuum step lies 0.41 ± 0.05 V from that of the stack with no layer, for an unknown cause. So the zero of these shifts is unsure by about that much, and those from the blank were mostly more negative than the measured ones.", "threshold_shift_of_all_cells_V": {"mean": -2.36, "standard_error": 0.113, "cells": 120, "mean_from_the_stack_with_no_layer": -1.944}, "r2SCAN": {"vacuum_step_hafnia_less_silica_eV": 1.764, "slab_gap_eV": 2.23, "highest_filled_state_shares": {"O": 0.9, "Si": 0.0, "Hf": 0.02, "Rb": 0.01, "Sr": 0.07}, "lowest_empty_state_shares": {"O": 0.67, "Si": 0.25, "Hf": 0.0, "Rb": 0.06, "Sr": 0.02}, "threshold_shift_V": -3.42, "largest_force_left_eV_per_angstrom": 0.093, "dopants": {"Rb": {"effective_coordination_number": 4.92, "oxygen_bond_angstrom": 2.901, "share_of_its_oxygens_on_Si": 0.61, "share_of_its_oxygens_on_Hf": 0.39}, "Sr": {"effective_coordination_number": 4.67, "oxygen_bond_angstrom": 2.47, "share_of_its_oxygens_on_Si": 0.41, "share_of_its_oxygens_on_Hf": 0.55}}, "Si_O_Si_bridges": 44, "oxygens_on_one_Si": 8, "O_O_bonds": 0}, "structure_from_the_learned_potentials": {"cell_angstrom": [10.5, 10.5, 30.0], "elements": "O Si O O Si O O O O O O O Si Si O O Si Si O O Si O O O O O O Si Si O Si Si O Si Si Si O Si O O O Si Si O O O O O Si Si O O Si Si O O O O O O Si O O O O Si O O O O Si O O O O Hf O O Hf O O O O O O O Hf O O O O O O Hf O O O O Hf O O O Hf Hf O O Hf Hf O O O O O O O O Hf O Hf O Hf Hf O Hf O Hf O Hf O Hf Hf O Hf O O Hf O Hf Hf O O Hf O Hf Rb O Rb Sr Sr Rb O O Sr Rb O O O Sr Sr Sr O O O Rb Rb", "tags": "111010100010011100000100100111111011000101011111000100100001010010110010122222112211112221212122112212111122211111121222122221212111212122211211111111111111111111111", "positions_angstrom": [[2.298, 7.66, 10.089], [10.406, 5.676, 16.015], [9.836, 3.792, 9.591], [10.174, 3.996, 5.008], [4.643, 2.038, 10.999], [6.128, 1.006, 5.486], [3.419, 2.734, 10.106], [4.032, 7.667, 8.109], [0.287, 7.834, 7.324], [8.171, 8.088, 7.674], [3.725, 8.918, 12.913], [9.475, 1.37, 5.399], [5.433, 10.312, 6.38], [3.474, 4.235, 9.353], [9.786, 8.666, 9.677], [9.032, 2.538, 11.737], [9.619, 8.668, 8.074], [2.504, 10.096, 6.642], [2.319, 4.42, 5.386], [2.261, 8.677, 5.84], [0.765, 8.012, 5.78], [6.84, 7.132, 9.682], [1.303, 0.606, 6.269], [10.314, 9.224, 5.169], [8.423, 7.482, 11.724], [5.412, 8.695, 6.063], [7.575, 3.194, 5.31], [1.811, 6.325, 10.914], [4.568, 9.557, 11.773], [4.872, 4.921, 9.844], [6.862, 7.402, 11.266], [8.556, 2.922, 10.289], [3.461, 4.506, 14.342], [4.936, 7.294, 6.805], [5.96, 4.581, 10.997], [2.068, 4.93, 13.759], [6.409, 2.52, 7.612], [6.594, 1.3, 8.674], [6.242, 6.45, 7.252], [2.22, 5.062, 9.971], [8.523, 5.543, 8.232], [9.908, 8.017, 11.188], [10.264, 0.127, 6.053], [8.066, 1.619, 9.365], [1.302, 5.83, 15.016], [0.073, 4.585, 17.242], [6.273, 5.948, 11.879], [6.059, 8.729, 11.742], [9.132, 2.937, 5.716], [0.816, 5.0, 5.64], [6.099, 10.469, 7.863], [0.176, 6.53, 11.026], [6.217, 2.586, 5.987], [9.75, 4.507, 8.106], [0.987, 3.9, 13.216], [9.269, 3.171, 7.321], [0.504, 5.069, 7.238], [4.152, 6.164, 5.929], [0.719, 6.55, 5.076], [4.126, 9.44, 10.202], [3.755, 4.588, 6.159], [2.296, 6.107, 12.462], [2.544, 9.824, 8.234], [3.454, 4.271, 7.723], [0.123, 8.998, 12.171], [7.463, 6.754, 8.245], [5.325, 3.298, 11.827], [4.46, 0.762, 12.0], [3.888, 0.28, 6.239], [4.923, 3.544, 5.661], [3.24, 8.612, 9.155], [9.679, 10.195, 7.516], [9.548, 9.522, 19.425], [2.792, 2.534, 22.972], [0.066, 2.525, 23.167], [4.196, 7.775, 23.462], [2.824, 0.777, 24.923], [8.075, 0.777, 24.923], [10.203, 4.405, 19.412], [4.003, 8.311, 16.598], [0.06, 6.022, 23.171], [8.07, 4.276, 24.938], [3.628, 4.241, 21.351], [6.641, 4.372, 20.96], [5.166, 0.547, 17.101], [1.684, 8.647, 18.921], [9.442, 4.272, 23.462], [2.82, 4.274, 24.932], [0.385, 0.77, 24.982], [9.094, 6.196, 19.282], [2.783, 6.02, 22.975], [3.917, 2.419, 19.228], [8.033, 6.02, 22.977], [7.608, 6.235, 20.805], [8.042, 2.536, 22.976], [0.066, 9.52, 23.163], [4.152, 9.677, 19.198], [3.99, 7.7, 21.298], [1.533, 2.525, 24.554], [8.072, 7.773, 24.928], [1.471, 7.807, 21.281], [5.631, 7.78, 24.992], [5.583, 9.179, 17.495], [10.441, 1.042, 19.59], [0.317, 0.893, 17.711], [9.28, 4.296, 21.26], [4.196, 4.276, 23.462], [6.784, 2.528, 24.559], [5.312, 9.524, 23.17], [6.685, 0.834, 21.154], [6.76, 7.991, 20.994], [9.087, 2.648, 19.245], [9.231, 7.777, 21.369], [3.714, 5.566, 19.076], [6.833, 9.999, 19.008], [0.381, 7.773, 24.987], [5.418, 4.406, 19.063], [5.636, 0.776, 24.984], [9.448, 7.771, 23.459], [5.628, 4.276, 24.991], [7.859, 9.601, 20.788], [4.201, 0.778, 23.458], [2.82, 7.773, 24.929], [6.78, 6.025, 24.562], [5.317, 2.529, 23.169], [7.753, 2.638, 20.865], [5.309, 6.028, 23.176], [2.814, 9.331, 20.709], [2.79, 9.523, 22.974], [2.853, 6.099, 20.852], [0.082, 7.708, 19.868], [1.144, 5.844, 19.699], [1.532, 9.52, 24.554], [1.629, 0.555, 20.558], [8.042, 9.523, 22.975], [2.767, 2.388, 20.836], [0.378, 4.272, 24.988], [9.452, 0.772, 23.457], [6.782, 9.525, 24.556], [4.022, 0.747, 21.309], [9.21, 0.884, 21.305], [1.528, 6.02, 24.558], [6.453, 6.113, 19.131], [5.343, 0.864, 19.604], [5.18, 6.924, 14.499], [1.014, 9.852, 15.424], [0.311, 1.185, 13.517], [9.381, 4.802, 12.739], [7.634, 6.168, 17.126], [0.703, 0.995, 9.828], [1.115, 2.984, 19.839], [5.618, 1.431, 9.905], [2.508, 10.299, 17.236], [7.721, 2.162, 16.992], [7.128, 8.437, 16.51], [5.877, 4.34, 17.167], [7.366, 4.077, 10.385], [2.456, 6.794, 17.475], [1.677, 8.312, 13.963], [9.605, 9.41, 16.819], [6.467, 2.535, 19.246], [9.132, 5.333, 15.086], [10.367, 7.116, 16.751], [2.427, 3.221, 17.083], [5.06, 2.423, 14.812]]}, "structure_after_r2SCAN": {"cell_angstrom": [10.5, 10.5, 30.0], "elements": "O Si O O Si O O O O O O O Si Si O O Si Si O O Si O O O O O O Si Si O Si Si O Si Si Si O Si O O O Si Si O O O O O Si Si O O Si Si O O O O O O Si O O O O Si O O O O Si O O O O Hf O O Hf O O O O O O O Hf O O O O O O Hf O O O O Hf O O O Hf Hf O O Hf Hf O O O O O O O O Hf O Hf O Hf Hf O Hf O Hf O Hf O Hf Hf O Hf O O Hf O Hf Hf O O Hf O Hf Rb O Rb Sr Sr Rb O O Sr Rb O O O Sr Sr Sr O O O Rb Rb", "tags": "111010100010011100000100100111111011000101011111000100100001010010110010122222112211112221212122112212111122211111121222122221212111212122211211111111111111111111111", "positions_angstrom": [[2.233, 7.746, 9.994], [10.5, 5.953, 15.642], [9.838, 3.798, 9.585], [10.174, 3.996, 5.008], [4.645, 2.052, 10.995], [6.128, 1.006, 5.486], [3.421, 2.773, 10.123], [4.032, 7.667, 8.109], [0.287, 7.834, 7.324], [8.171, 8.088, 7.674], [3.676, 8.907, 12.83], [9.475, 1.37, 5.399], [5.433, 10.312, 6.38], [3.485, 4.252, 9.356], [9.751, 8.666, 9.665], [9.065, 2.507, 11.713], [9.619, 8.668, 8.074], [2.504, 10.096, 6.642], [2.319, 4.42, 5.386], [2.261, 8.677, 5.84], [0.765, 8.012, 5.78], [6.83, 7.139, 9.67], [1.303, 0.606, 6.269], [10.314, 9.224, 5.169], [8.428, 7.455, 11.687], [5.412, 8.695, 6.063], [7.575, 3.194, 5.31], [1.82, 6.396, 10.804], [4.571, 9.553, 11.75], [4.901, 4.914, 9.824], [6.859, 7.398, 11.261], [8.579, 2.886, 10.268], [3.564, 4.605, 14.073], [4.936, 7.294, 6.805], [5.985, 4.572, 10.982], [2.187, 5.072, 13.491], [6.409, 2.52, 7.612], [6.594, 1.3, 8.674], [6.242, 6.45, 7.252], [2.232, 5.126, 9.876], [8.523, 5.543, 8.232], [9.902, 7.998, 11.151], [10.264, 0.127, 6.053], [8.066, 1.597, 9.346], [1.428, 5.948, 14.73], [0.219, 5.11, 17.022], [6.288, 5.938, 11.857], [6.068, 8.727, 11.734], [9.132, 2.937, 5.716], [0.816, 5.0, 5.64], [6.099, 10.469, 7.863], [0.178, 6.53, 10.919], [6.217, 2.586, 5.987], [9.75, 4.507, 8.106], [1.125, 4.058, 12.872], [9.269, 3.171, 7.321], [0.504, 5.069, 7.238], [4.152, 6.164, 5.929], [0.719, 6.55, 5.076], [4.188, 9.429, 10.16], [3.755, 4.588, 6.159], [2.422, 6.278, 12.29], [2.544, 9.824, 8.234], [3.454, 4.271, 7.723], [0.123, 8.968, 12.125], [7.463, 6.754, 8.245], [5.367, 3.291, 11.808], [4.449, 0.756, 11.951], [3.888, 0.28, 6.239], [4.923, 3.544, 5.661], [3.254, 8.644, 9.135], [9.679, 10.195, 7.516], [9.67, 10.116, 19.139], [2.901, 3.15, 22.653], [0.175, 3.142, 22.848], [4.305, 8.391, 23.143], [2.933, 1.393, 24.604], [8.185, 1.393, 24.604], [10.329, 5.0, 19.158], [4.079, 8.786, 16.367], [0.169, 6.638, 22.852], [8.179, 4.892, 24.618], [3.761, 4.836, 21.017], [6.748, 4.972, 20.62], [5.247, 1.05, 16.794], [1.716, 9.163, 18.517], [9.552, 4.888, 23.143], [2.929, 4.89, 24.613], [0.494, 1.387, 24.662], [9.25, 6.827, 18.937], [2.892, 6.636, 22.656], [4.037, 3.008, 18.916], [8.142, 6.636, 22.658], [7.736, 6.836, 20.49], [8.152, 3.152, 22.657], [0.175, 10.136, 22.844], [4.26, 10.24, 18.893], [4.118, 8.299, 20.961], [1.642, 3.141, 24.235], [8.182, 8.389, 24.608], [1.609, 8.459, 20.993], [5.74, 8.396, 24.673], [5.669, 9.688, 17.218], [10.527, 1.644, 19.253], [0.26, 1.512, 17.323], [9.372, 4.935, 20.947], [4.305, 4.892, 23.142], [6.894, 3.144, 24.24], [5.421, 10.141, 22.851], [6.79, 1.426, 20.825], [6.863, 8.578, 20.669], [9.19, 3.277, 18.944], [9.313, 8.385, 21.063], [3.83, 6.133, 18.748], [6.942, 10.556, 18.682], [0.49, 8.39, 24.668], [5.547, 5.003, 18.75], [5.745, 1.392, 24.665], [9.557, 8.387, 23.14], [5.738, 4.892, 24.672], [7.964, 10.186, 20.486], [4.311, 1.394, 23.139], [2.93, 8.389, 24.61], [6.889, 6.641, 24.243], [5.426, 3.145, 22.85], [7.852, 3.233, 20.558], [5.418, 6.644, 22.857], [2.956, 9.95, 20.436], [2.899, 10.14, 22.655], [3.005, 6.696, 20.554], [0.212, 8.302, 19.633], [1.273, 6.438, 19.456], [1.641, 10.137, 24.235], [1.776, 1.134, 20.079], [8.151, 10.14, 22.656], [2.888, 2.986, 20.522], [0.487, 4.888, 24.669], [9.562, 1.388, 23.138], [6.892, 10.141, 24.237], [4.122, 1.338, 20.982], [9.33, 1.51, 20.96], [1.638, 6.636, 24.239], [6.596, 6.701, 18.787], [5.461, 1.444, 19.278], [5.157, 7.041, 14.506], [1.093, 10.316, 15.205], [0.06, 2.088, 14.498], [9.457, 4.848, 12.493], [7.79, 6.685, 16.808], [0.871, 0.908, 10.883], [1.222, 3.568, 19.544], [5.598, 1.466, 9.874], [2.598, 10.822, 16.98], [7.912, 2.771, 16.723], [7.218, 8.94, 16.226], [5.965, 4.927, 16.824], [7.392, 4.057, 10.372], [2.477, 7.291, 17.224], [1.597, 8.541, 13.977], [9.676, 9.814, 16.633], [6.579, 3.116, 18.907], [9.257, 5.348, 14.801], [10.386, 7.521, 16.008], [2.65, 3.814, 16.831], [5.335, 2.824, 14.716]]}, "run_times": ["melt and quench of 2 cells with the learned potential PET-MAD, 64 runs (165 atoms): 2,137 to 5,387 s each on 4 vCPUs (AMD EPYC, Intel Xeon).", "r²SCAN relaxation, 121 runs (165 atoms): 129 to 1,321 s each on 16 vCPUs (AMD EPYC, Intel Xeon).", "HSE06 single point, 4 runs (165 atoms): 450 to 978 s each on 16 vCPUs (AMD EPYC, Intel Xeon)."]}